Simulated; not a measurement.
{"formula": "Y3IrPdAl2Sn2", "space_group": "Amm2", "property": "Mössbauer parameters", "of": {"nucleus": "119Sn"}, "method": {"name": "r²SCAN", "program": "our DFT code", "known_error": "In our tests its isomer shifts missed 27 measured ones by 0.12 mm/s on average, and its splittings were typically a quarter off, and too large for tin(II)."}, "notes": ["The parameters are for atoms at rest. Velocities are for the γ ray of 23.87 keV. The splitting has the sign of eQVzz, for the excited level's tabulated quadrupole moment Q of −132 mb (Stone, IAEA, INDC(NDS)-0833, 2021).", "The isomer shift is against CaSnO₃ or SnO₂, from the density at the nucleus by a straight line that is fitted to the measured shifts of 27 sites. How well it ranks similar crystals hasn't been tested.", "Spin–orbit coupling is left out, which can move the gradients at and beside Ir and Sn. In our tests it moved some heavy elements' by next to nothing, and Bi's in Bi₂Se₃ by over half."], "values": {"sites": {"Sn": {"isomer_shift_mm_per_s": 1.8, "quadrupole_splitting_mm_per_s": 1.18, "Vzz_1e21_V_per_m2": -13.9, "asymmetry": 0.37, "Vzz_axis": "along a"}}}, "structure": {"cell": {"a": 4.401, "b": 12.244, "c": 7.261}, "sites": [["Y", "2a", 0, 0, 0], ["Y", "4d", 0, 0.1895, 0.3948], ["Ir", "2a", 0, 0, 0.6328], ["Pd", "2b", 0.5, 0, 0.3551], ["Al", "4e", 0.5, 0.1079, 0.6889], ["Sn", "4e", 0.5, 0.1679, 0.0929]], "relaxed_in": "r²SCAN", "starting_structure": "a calculated one from the Open Quantum Materials Database"}, "ground_state": {"method": "r²SCAN", "program": "our DFT code", "energy_above_hull_meV_per_atom": 71, "magnetic_order": "none"}, "repeats": [{"of": "a Mössbauer calculation", "report": ["Mössbauer parameters of ¹¹⁹Sn, by VASP in r²SCAN, for the crystal at rest and without moments. Every atom is held where it was in our DFT code's calculation of the quadrupole splitting.", "Sn: quadrupole splitting +1.18 mm/s, from Vzz = −13.9 along a and η = 0.35.", "Vzz is in 10²¹ V/m², and the splitting is for Q = −132 mb.", "Spin–orbit coupling is left out, which can move the gradients at and beside Ir and Sn.", "By ABINIT in r²SCAN, with every atom held where it was in our DFT code's calculation, the isomer shift of ¹¹⁹Sn is +1.81 mm/s at Sn. ABINIT freezes the core electrons, so it has a straight-line calibration of its own, which misses 27 measured sites by 0.12 mm/s on average.", "ABINIT's shift is for our DFT code's structure, and comes from a line of its own, fitted to nearly the same measured crystals. The number of sites follows from the structure, which the repeat holds, so it isn't checked."]}], "notes_on_the_results": {"notes": ["By Löwdin's projections, Sn's valence shell holds 1.29 s and 3.18 p electrons, of which the p orbital along the axis of Vzz holds 1.18 electrons, and the two across it 1.00 each on average. These counts move charge from anions to cations, so they compare only between sites with like neighbours, and to about 0.03 electron. In our tests an imbalance of under 0.2 electron followed the gradient poorly. In a few test crystals an s electron was worth about +3.6 mm/s of shift, and a p electron −0.4."]}, "run_times": {"this_property": ["Our DFT code, r²SCAN single point with electric field gradients, 2 runs (9 atoms): 26 s (960 k-points) and 35 s (2,112 k-points) on 16 vCPUs (AMD EPYC).", "Our DFT code, r²SCAN single point (9 atoms, 448 k-points): 63 s on 4 vCPUs (AMD EPYC).", "Together these used 20 vCPU-minutes."]}}